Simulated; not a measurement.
{"material": "amorphous Si₅₃N₄₇ at 2.828 g/cm³", "family": "covalent amorphous films", "design": {"base": "Si", "second": "N", "second_percent": 47, "third": null, "third_percent": 0, "fourth": null, "fourth_percent": 0, "packing": 99}, "nominal_atomic_percent": {"N": 47.0, "Si": 53.0}, "method": "One cell of this glass, which learned potentials quenched from the melt and DFT then relaxed. One cell's values scatter about the glass's. Springs hindered gas molecules from forming while it was hot, and where there is Si they also hinder any O from bonding to C or H. The density is an input. So fast a quench leaves far more dangling bonds than a real film has, and the composition may really crystallise or unmix. VASP then calculated the cells in r²SCAN+rVV10 at one k-point, without spin. A cell counts as relaxed if no force is over 0.15 eV/Å. A learned potential proposes how the ions follow a strain or a field, and directions in which it slides are pinned. That can leave one cell's modulus a fifth too high. The moduli are Voigt's averages, an upper bound. Neighbours are counted within 0.4 Å of the sum of their covalent radii but not across four-membered rings, and their means are over the atoms other than hydrogen. The mean bond length averages each kind of bond's median, and leaves out bonds to hydrogen. The formation energy is from the elements' crystals and molecules, whose runs had their own cutoff and k-meshes, with no correction. The electrons' responses are plain r²SCAN's. The spectrum is of independent electrons on a finer mesh, with the empty bands raised by HSE06's shift. The index is at 633 nm, from ε∞ in a finite field, with that spectrum's dispersion. A defect's absorption can pull a cell's index below √ε∞.", "check_against_measurements": {"summary": "Against measurements on deposited films, at their measured densities, this method's mean error, and its root-mean-square error in a change, were: Young's modulus 15% high and 31% (9 cases, and 4 with no value); index 31% high and 76% (10 cases, and 7 with no value); dielectric constant κ 4% low and 23% (13 cases, and 1 with no value). Over amorphous materials of all sorts, they were 1% high and 2% for 50 bond lengths, and 1% high and 13% for 53 coordination numbers. The index did no better than predicting no change. No formation energy or thermal conductivity was compared.", "properties": {"Young's modulus": {"bar": "missed, with an error in a change of 31%, against a bar of 22% and 143% for predicting no change", "least_change_taken_as_resolved": "37%"}, "dielectric constant κ": {"bar": "missed, with an error in a change of 23%, against a bar of 15% and 40% for predicting no change", "least_change_taken_as_resolved": "27%"}, "mean bond length": {"bar": "missed, with an error in a change of 2.7% among films, against a bar of 2% and 22% for predicting no change", "least_change_taken_as_resolved": "4%"}, "mean coordination number": {"bar": "missed, with an error in a change of 13% (15% among films), against a bar of 10% and 69% for predicting no change", "least_change_taken_as_resolved": "17%"}}, "failed": {"refractive index": "an error in a change of 76%, against a bar of 3.5% and 18% for predicting no change"}}, "atoms_in_the_cell": {"N": 48, "Si": 54}, "density_g_per_cm3": 2.828, "youngs_modulus_gpa": 226.315, "mean_coordination": 3.51, "mean_bond_length_angstrom": 1.867, "formation_energy_ev_per_atom": -0.811, "pressure_gpa": -3.929, "bulk_modulus_gpa": 131.624, "shear_modulus_gpa": 93.254, "failures": [], "structure_from_the_learned_potential": {"cubic_cell_side_angstrom": 10.873, "positions_angstrom": {"N": [[0.79, 6.641, 3.362], [2.943, 10.507, 5.885], [1.377, 3.846, 3.637], [5.054, 4.153, 2.009], [2.737, 8.795, 3.698], [1.917, 0.782, 3.599], [7.62, 10.009, 4.216], [6.933, 7.024, 6.254], [9.232, 9.633, 6.499], [8.972, 9.338, 1.785], [3.584, 6.02, 3.85], [1.896, 5.332, 5.854], [2.213, 0.966, 8.365], [7.851, 4.014, 6.308], [3.463, 9.134, 8.217], [3.968, 2.693, 3.97], [10.279, 1.93, 3.947], [0.098, 2.282, 9.999], [9.384, 4.761, 3.761], [0.337, 0.625, 6.236], [6.524, 5.705, 3.698], [4.661, 10.667, 3.523], [1.598, 4.054, 8.234], [1.012, 8.749, 6.767], [9.68, 6.158, 1.398], [6.472, 5.094, 8.38], [3.583, 7.599, 5.993], [3.717, 6.16, 8.278], [10.624, 3.341, 6.272], [6.457, 10.097, 6.735], [7.717, 4.182, 1.762], [2.498, 2.499, 6.142], [10.496, 9.918, 4.105], [4.448, 4.515, 6.462], [5.367, 1.52, 1.639], [6.208, 9.68, 1.781], [2.11, 2.33, 1.441], [6.011, 7.958, 8.833], [10.386, 3.408, 1.588], [8.368, 1.375, 5.95], [9.111, 5.697, 7.654], [8.712, 7.502, 3.873], [10.775, 0.643, 1.604], [5.555, 1.972, 6.34], [8.8, 4.333, 10.232], [6.77, 2.955, 4.004], [4.01, 8.128, 10.694], [5.61, 8.108, 4.093]], "Si": [[7.533, 9.226, 0.793], [1.018, 8.827, 0.349], [1.407, 3.813, 6.534], [6.065, 9.651, 3.527], [5.352, 2.703, 2.955], [6.817, 8.449, 7.391], [4.307, 7.844, 9.027], [9.0, 9.186, 3.498], [3.623, 10.835, 8.849], [6.3, 4.097, 0.771], [7.902, 10.551, 5.842], [5.721, 0.646, 7.585], [10.801, 9.839, 5.9], [7.454, 1.403, 9.231], [1.686, 2.525, 9.182], [9.882, 6.354, 3.145], [1.877, 5.457, 4.095], [4.148, 2.896, 5.729], [3.426, 5.944, 6.442], [3.928, 7.693, 4.327], [3.059, 10.46, 4.135], [7.02, 7.117, 4.503], [1.994, 0.926, 6.639], [0.402, 2.136, 0.863], [4.958, 5.703, 2.743], [1.991, 5.552, 0.229], [4.835, 4.652, 8.184], [1.98, 5.717, 8.833], [9.378, 4.01, 7.259], [8.55, 10.401, 9.896], [7.232, 5.19, 9.931], [0.767, 7.889, 8.346], [10.796, 6.678, 0.158], [3.335, 9.772, 0.117], [10.542, 3.511, 3.307], [7.631, 4.385, 3.438], [0.209, 0.515, 3.307], [7.477, 5.56, 7.035], [1.839, 7.902, 2.457], [8.895, 8.969, 8.089], [9.556, 6.859, 8.897], [2.755, 8.965, 6.673], [9.39, 2.936, 9.323], [5.994, 1.993, 0.052], [2.779, 3.424, 0.283], [4.833, 10.766, 1.756], [9.202, 4.507, 1.019], [2.391, 2.441, 3.203], [7.092, 2.58, 5.674], [10.085, 1.803, 5.651], [7.267, 7.471, 10.1], [3.631, 6.986, 1.112], [4.324, 2.891, 9.646], [10.097, 10.19, 0.735]]}}, "structure_relaxed_by_dft": {"cubic_cell_side_angstrom": 10.873, "positions_angstrom": {"N": [[0.807, 6.655, 3.384], [2.96, 10.524, 5.891], [1.391, 3.852, 3.622], [5.093, 4.151, 2.025], [2.764, 8.803, 3.718], [1.922, 0.776, 3.58], [7.628, 10.013, 4.208], [6.961, 7.035, 6.259], [9.247, 9.611, 6.487], [8.956, 9.355, 1.774], [3.598, 6.009, 3.865], [1.905, 5.321, 5.859], [2.124, 0.964, 8.367], [7.853, 4.011, 6.293], [3.455, 9.148, 8.23], [3.975, 2.683, 3.966], [10.296, 1.946, 3.932], [10.788, 2.263, 9.977], [9.411, 4.776, 3.78], [0.332, 0.622, 6.2], [6.516, 5.706, 3.741], [4.665, 10.665, 3.52], [1.54, 4.043, 8.242], [1.031, 8.778, 6.738], [9.734, 6.194, 1.4], [6.471, 5.073, 8.373], [3.601, 7.59, 6.004], [3.7, 6.134, 8.288], [10.62, 3.331, 6.279], [6.488, 10.092, 6.745], [7.751, 4.312, 1.788], [2.492, 2.492, 6.138], [10.493, 9.93, 4.081], [4.447, 4.492, 6.475], [5.347, 1.499, 1.637], [6.208, 9.693, 1.767], [2.082, 2.324, 1.433], [6.024, 7.963, 8.84], [10.377, 3.436, 1.572], [8.378, 1.369, 5.93], [9.118, 5.68, 7.664], [8.715, 7.509, 3.864], [10.745, 0.672, 1.59], [5.563, 1.947, 6.307], [8.77, 4.383, 10.223], [6.791, 2.954, 3.986], [3.995, 8.108, 10.69], [5.63, 8.117, 4.095]], "Si": [[7.526, 9.216, 0.768], [1.026, 8.83, 0.408], [1.405, 3.806, 6.538], [6.076, 9.661, 3.515], [5.363, 2.683, 2.947], [6.837, 8.45, 7.394], [4.298, 7.844, 9.016], [9.0, 9.194, 3.481], [3.638, 0.098, 8.866], [6.35, 4.096, 0.817], [7.92, 10.543, 5.837], [5.7, 0.637, 7.571], [10.812, 9.837, 5.863], [7.404, 1.34, 9.246], [1.513, 2.498, 9.212], [9.901, 6.367, 3.151], [1.889, 5.454, 4.108], [4.145, 2.887, 5.724], [3.433, 5.931, 6.456], [3.949, 7.688, 4.341], [3.066, 10.472, 4.147], [7.038, 7.129, 4.51], [1.978, 0.922, 6.638], [0.366, 2.157, 0.832], [4.977, 5.691, 2.771], [2.05, 5.473, 0.226], [4.83, 4.586, 8.212], [1.922, 5.714, 8.827], [9.368, 3.994, 7.265], [8.597, 10.372, 9.87], [7.178, 5.205, 9.945], [0.788, 8.127, 8.43], [0.013, 6.691, 0.184], [3.334, 9.773, 0.108], [10.554, 3.528, 3.292], [7.653, 4.407, 3.458], [0.212, 0.526, 3.285], [7.471, 5.552, 7.035], [1.813, 7.94, 2.501], [8.952, 8.918, 8.08], [9.517, 6.81, 8.958], [2.773, 8.975, 6.674], [9.248, 2.925, 9.333], [6.08, 2.039, 0.12], [2.719, 3.279, 0.127], [4.813, 10.752, 1.753], [9.219, 4.563, 1.012], [2.402, 2.441, 3.177], [7.097, 2.569, 5.654], [10.089, 1.804, 5.629], [7.262, 7.465, 10.094], [3.614, 6.982, 1.128], [4.417, 2.715, 9.573], [10.105, 10.195, 0.747]]}}, "run_times": ["melt and quenches on learned NEPs in LAMMPS, and an anneal on PET-MAD-S 1.6, 6 runs (98 to 102 atoms): 4,062 to 4,624 s each on 4 vCPUs (AMD EPYC).", "r²SCAN+rVV10 relaxation in VASP, 6 runs (98 to 102 atoms): 312 to 799 s each on 16 vCPUs (AMD EPYC).", "r²SCAN response to a field in VASP, 4 runs (98 to 102 atoms): 774 to 1,864 s each on 16 vCPUs (AMD EPYC, Intel Xeon).", "r²SCAN+rVV10 force constants in VASP, 4 runs (98 to 102 atoms): 551 to 814 s each on 16 vCPUs (AMD EPYC).", "r²SCAN+rVV10 elastic constants in VASP, 6 runs (98 to 102 atoms): 568 to 1,438 s each on 16 vCPUs (AMD EPYC, Intel Xeon).", "HSE06 levels in VASP, 4 runs (98 to 102 atoms): 99 to 131 s each on 16 vCPUs (AMD EPYC, Intel Xeon).", "r²SCAN optical spectrum in VASP, 4 runs (98 to 102 atoms): 309 to 546 s each on 16 vCPUs (AMD EPYC, Intel Xeon)."]}